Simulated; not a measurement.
{"film": "amorphous SiOCN with 11% H", "guest": "La", "charge": "+1", "method": "Plane-wave PAW DFT in our DFT code, at Γ, in fixed periodic cells with one added atom of the guest. Many starts were proposed by a learned potential, and r²SCAN found every structure here, with a cutoff of 330 eV, coarse grids and a held total spin. Energies are single points at those structures, with a free spin and the program's search for lower electronic states, in r²SCAN, r²SCAN+rVV10 and PBEsol at 570 eV, and in HSE06 and DD-PBE0 at 510 eV. (The cutoffs are smooth, and the program's warnings quote their upper ends, 10% higher.) Another method may prefer another site, spin or path than r²SCAN's. DD-PBE0 is PBE0 with 1/ε∞ of exact exchange, here 0.36. A full shell with a wide gap was tested for a magnetic state only in r²SCAN. There is no spin–orbit coupling, and no thermal or zero-point term. A cell's highest filled and lowest empty Kohn–Sham levels are given where they lie at the guest, shifted for its images, which can put them outside the gap.", "cells": "The film is modelled by 5 periodic cells, with no surface, which were chosen from 12 for a low energy and a wide gap. Each was built from chosen groups, with no dangling bond, by Wooten, Winer and Weaire's bond switching on our own rough springs, at a chosen 2.25 g/cm³, so its chemistry is assumed, and a deposited film has more defects. The learned potential PET-MAD-S 1.6 then relaxed each, with or without a brief anneal, and kept whichever of 40 or more local disturbances lowered it, and r²SCAN+rVV10 relaxed it to zero stress. This record uses 3 of them.", "check_against_measurements": "This film and charge haven't been checked. In the method's main check, which it missed, singly charged ions' barriers in SiO₂ and As₂Se₃ were about a quarter too low. Six looser comparisons were from 56% too low to 31% too high, and four disputed or doubtful measurements were missed by factors of 2 to 9.", "known_errors": "Cells' barriers scatter by a median 21% of their mean. A missed chain leaves a barrier too high, and a missed site too low. Searched twice as hard from another seed, 11 barriers under 2.8 eV moved by a mean of 7% (37% at worst). Higher ones are usually too high: 11 moved by a mean of 12% (39% at worst), mostly downwards. The RPA, at r²SCAN's structures, differed from 113 full shells' barriers by a mean of 4%, and VASP's r²SCAN from 14 barriers by 1%. In cells four times as large, 9 barriers at charge +1 moved by a mean of 1.4%, and 3 other saddles weren't found again. Real films have rarer and deeper traps, and other defects, than a few small cells do.", "film_alone": {"atoms_in_a_cell": {"Si": 40, "O": 40, "N": 18, "C": 10, "H": 14}, "density_g_per_cm3": 2.35, "r²SCAN_permittivity_at_Γ_as_a_median_of_three_cells": {"static": 4.79, "optical": 2.75}, "gap_at_Γ_eV": {"r²SCAN": 4.75, "r²SCAN+rVV10": 4.66, "PBEsol": 4.15, "HSE06": 5.63, "DD-PBE0": 7.36}}, "definitions": "A cell's barrier is the highest top on the lowest chain of hops found that takes the guest from its lowest site to a site at least 10 Å away, and counts from the lowest site. The search, in r²SCAN, pulled the guest from the low sites in many directions, ran elastic bands between some of them, converged the saddles that mattered, and relaxed to both sides of each. The other methods were run only at the first site and r²SCAN's one or two highest tops, so they can miss their own highest. It's that atom's own barrier, with no field and no other defect. The charge is the whole cell's, and the barrier has no correction for its images. The film's strain energy is that of its atoms as they stand, with the guest taken away, over the untouched film. Its lasting change compares the last site with the first, each emptied and relaxed. Two of the film's atoms count as bonded up to 0.33 Å over their covalent radii's sum, unless both are Si, Ge, B or P and they share two or more N, O or C neighbours. A bond is listed as broken or made only if their distance also changes by over 0.5 Å, and a metal's contacts with metals, Si or Ge aren't listed.", "this_charge's_mean_energy_over_the_stablest_at_mid-gap_eV": {"r²SCAN": 0.0, "HSE06": 0.0}, "mean_barrier_eV": {"r²SCAN": 3.81, "r²SCAN+rVV10": 3.81, "PBEsol": 3.65, "HSE06": 3.91, "DD-PBE0": 4.01}, "methods_spread_percent_of_r²SCAN's": 9, "methods_agree_on_the_cells'_order": true, "rates": {"about": "log₁₀ of the rate a second of such a move, from each method's mean barrier, with an assumed prefactor of 10¹³ a second, no field, and the film and the charge unchanged. An error of 0.2 eV is 1.5 powers of ten at 400 °C.", "100 °C": {"r²SCAN": -38.5, "r²SCAN+rVV10": -38.5, "PBEsol": -36.3, "HSE06": -39.8, "DD-PBE0": -41.2, "r²SCAN's_slowest_and_fastest_cells": [-43.2, -31.5]}, "400 °C": {"r²SCAN": -15.5, "r²SCAN+rVV10": -15.5, "PBEsol": -14.3, "HSE06": -16.3, "DD-PBE0": -17.0, "r²SCAN's_slowest_and_fastest_cells": [-18.1, -11.7]}}, "by_cell": {"cell 1": {"search": "4 paths that a learned potential proposed, 433 pulls (114 of them drawing together atoms of the film that had lost a bond) and 14 bands met 241 sites and 76 converged saddles, in 20,155 force calls, of which the last 7,595 gained little or nothing.", "barrier_eV": {"r²SCAN": 4.16, "r²SCAN+rVV10": 4.19, "PBEsol": 3.84, "HSE06": 4.15, "DD-PBE0": 4.24}, "r²SCAN": {"lowest_site": {"film's_bonds_changed": {"broken": {"Si–N": 1, "N–H": 1}, "made": {"Si–H": 1}}, "neighbours_Å": "N 2.37, N 2.38, O 2.61, O 2.71, O 2.97, O 3.00, O 3.07", "guest's_Bader_charge_e": 2.21, "cell's_moment_μB": 0, "lowest_empty_level": {"over_the_film's_valence_edge_eV": 3.01, "share_on_the_guest": 0.95}, "film's_strain_energy_eV": 6.02, "atoms_within_3.6_Å_of_the_guest_xyz": "N 0.22 -2.35 -0.24; N -0.38 0.18 -2.34; O -2.59 -0.28 0.15; O 1.50 -1.36 1.80; O 2.13 -0.50 -2.01; O -0.21 0.09 2.99; O 0.52 2.79 1.17; Si 1.66 -2.56 0.61; Si 1.07 -0.11 -3.21; O 2.89 1.79 1.11"}, "highest_top": {"distance_from_the_lowest_site_Å": 6.5, "film's_bonds_changed_since_then": {"broken": {"Si–H": 1, "Si–O": 1}, "made": {"Si–N": 1, "Si–H": 1}}, "neighbours_Å": "O 2.08, O 2.41, O 2.85", "guest's_Bader_charge_e": 2.24, "cell's_moment_μB": 0, "lowest_empty_level": {"over_the_film's_valence_edge_eV": 1.46, "share_on_the_guest": 0.97}, "film's_strain_energy_eV": 8.24, "atoms_within_3.6_Å_of_the_guest_xyz": "O -1.59 -1.34 0.00; O -0.83 0.37 2.24; O 2.60 -1.14 0.22; H -2.24 -0.11 -2.18; Si 0.47 0.97 3.15; O -0.43 -2.20 2.53; Si -1.60 -1.09 2.83; O -0.36 3.13 -1.44; C 1.73 -0.47 2.97; Si -3.19 -1.59 -0.45"}, "hops": [{"top_eV": 2.99, "neighbours_at_the_top_Å": "N 2.39, N 2.46, O 2.56, O 2.71, O 2.85, O 2.90, O 3.17", "next_site_eV": 1.75, "neighbours_there_Å": "N 2.33, O 2.42, O 2.43, O 2.52, O 2.87, N 3.13, N 3.19", "guest_moves_Å": 0.7, "film's_largest_move_Å": 2.3, "lesser_sites_passed": 1}, {"top_eV": 4.15, "neighbours_at_the_top_Å": "N 2.23, N 2.26, O 2.53, O 2.61, O 2.78, H 2.81, C 3.08", "next_site_eV": 1.85, "neighbours_there_Å": "N 2.28, N 2.31, O 2.75, O 2.77, H 2.82", "guest_moves_Å": 4.1, "film's_largest_move_Å": 2.4}, {"top_eV": 3.57, "neighbours_at_the_top_Å": "H 2.03, H 2.44, N 2.56, O 2.78, O 2.80", "next_site_eV": 2.46, "neighbours_there_Å": "H 2.04, N 2.37, N 2.73, O 2.76, O 2.96", "guest_moves_Å": 0.4, "film's_largest_move_Å": 4.5, "lesser_sites_passed": 4}, {"top_eV": 2.86, "neighbours_at_the_top_Å": "H 2.05, N 2.35, O 2.76, N 2.78, O 2.85", "next_site_eV": 2.32, "neighbours_there_Å": "H 2.16, N 2.40, O 2.49, H 2.53, O 2.71, N 2.74, H 2.77", "guest_moves_Å": 1.9, "film's_largest_move_Å": 3.0, "lesser_sites_passed": 1}, {"top_eV": 3.91, "neighbours_at_the_top_Å": "H 2.10, O 2.44, H 2.48, N 2.49, O 2.90, N 3.11, O 3.15", "next_site_eV": 2.57, "neighbours_there_Å": "H 2.22, N 2.36, O 2.52, N 2.67, O 2.71", "guest_moves_Å": 2.3, "film's_largest_move_Å": 1.6, "lesser_sites_passed": 1}, {"top_eV": 4.16, "neighbours_at_the_top_Å": "O 2.08, O 2.41, O 2.85", "next_site_eV": 1.56, "neighbours_there_Å": "O 2.26, N 2.59, O 2.68, O 2.72, O 2.84, N 2.84, O 2.98, O 3.23", "guest_moves_Å": 7.0, "film's_largest_move_Å": 1.3, "lesser_sites_passed": 2}], "film's_bonds_changed_at_the_end": {"broken": {"Si–H": 1, "Si–O": 1}, "made": {"Si–N": 1, "Si–H": 1}}, "lasting_change_in_the_film_eV": 0.17}}, "cell 2": {"search": "5 paths that a learned potential proposed, 612 pulls (54 of them drawing together atoms of the film that had lost a bond) and 44 bands met 168 sites and 36 converged saddles, in 20,800 force calls, of which the last 7,479 gained little or nothing.", "barrier_eV": {"r²SCAN": 3.98, "r²SCAN+rVV10": 3.93, "PBEsol": 3.68, "HSE06": 4.07, "DD-PBE0": 4.12}, "r²SCAN": {"lowest_site": {"film's_bonds_changed": {"broken": {"Si–O": 3}, "made": {"Si–Si": 1, "Si–O": 1}}, "neighbours_Å": "O 2.16, O 2.27, O 2.58, O 2.75, O 2.94, O 3.03, N 3.06, O 3.27", "guest's_Bader_charge_e": 2.23, "cell's_moment_μB": 0, "lowest_empty_level": {"over_the_film's_valence_edge_eV": 3.19, "share_on_the_guest": 0.95}, "film's_strain_energy_eV": 8.51, "atoms_within_3.6_Å_of_the_guest_xyz": "O -1.91 -1.02 0.07; O 0.86 0.42 -2.05; O -1.15 1.75 -1.51; O -0.94 1.86 1.79; O -0.66 -0.79 2.76; O 1.23 2.67 0.74; N 2.04 -1.23 1.93; Si 0.09 1.69 -2.64; O 1.18 1.05 2.87; Si 0.57 2.40 2.21; Si 0.90 -0.52 3.16"}, "highest_top": {"distance_from_the_lowest_site_Å": 9.5, "film's_bonds_changed_since_then": {"broken": {"Si–N": 1, "Si–Si": 1}, "made": {"Si–Si": 1, "Si–O": 1}}, "neighbours_Å": "N 2.48, O 2.51, O 2.52, O 2.57, O 2.60, O 2.70, O 2.77, O 2.94, O 3.11", "guest's_Bader_charge_e": 2.23, "cell's_moment_μB": 0, "lowest_empty_level": {"over_the_film's_valence_edge_eV": 2.37, "share_on_the_guest": 0.95}, "film's_strain_energy_eV": 9.95, "atoms_within_3.6_Å_of_the_guest_xyz": "N 2.31 0.81 -0.38; O -1.43 0.82 1.89; O 1.84 -1.68 0.34; O -0.67 2.47 -0.28; O 1.29 -0.21 2.24; O -2.66 0.28 -0.35; O -0.74 1.26 -2.36; O -0.20 -2.24 -1.89; Si 2.79 -0.78 -0.72; O 2.00 -1.00 -2.16; Si 1.95 -1.72 1.99; Si -2.93 1.02 1.09; Si -0.27 2.75 -1.88; O -2.61 -2.22 -0.61; Si 2.42 2.41 -0.93; Si 0.83 -1.67 -3.07"}, "hops": [{"top_eV": 3.28, "neighbours_at_the_top_Å": "O 2.08, O 2.67, N 3.02, O 3.30", "next_site_eV": 2.29, "neighbours_there_Å": "O 2.10, N 2.69, O 2.75, N 2.87, O 2.88, N 2.92", "guest_moves_Å": 4.6, "film's_largest_move_Å": 1.4}, {"top_eV": 2.64, "neighbours_at_the_top_Å": "O 2.10, O 2.42, H 2.56, H 2.95, N 3.15", "next_site_eV": 1.33, "neighbours_there_Å": "O 2.14, O 2.56, O 2.72, N 2.79, O 2.94, O 3.00, O 3.15", "guest_moves_Å": 3.1, "film's_largest_move_Å": 0.8}, {"top_eV": 3.5, "neighbours_at_the_top_Å": "O 2.51, O 2.53, N 2.53, O 2.58, O 2.60, O 2.74, O 2.85, O 2.93, O 3.11", "next_site_eV": 2.89, "neighbours_there_Å": "N 2.48, O 2.51, O 2.53, O 2.57, O 2.58, O 2.71, O 2.75, O 2.93, O 3.13", "guest_moves_Å": 3.5, "film's_largest_move_Å": 1.3, "lesser_sites_passed": 2}, {"top_eV": 3.98, "neighbours_at_the_top_Å": "N 2.48, O 2.51, O 2.52, O 2.57, O 2.60, O 2.70, O 2.77, O 2.94, O 3.11", "next_site_eV": 0.58, "neighbours_there_Å": "O 2.25, N 2.36, O 2.50, O 2.71, O 2.75, O 2.78, O 2.89, O 3.08", "guest_moves_Å": 0.6, "film's_largest_move_Å": 2.7, "lesser_sites_passed": 1}, {"top_eV": 3.08, "neighbours_at_the_top_Å": "O 2.18, N 2.33, O 2.37, O 2.48, H 2.80, N 2.94, O 3.33", "next_site_eV": 2.96, "neighbours_there_Å": "O 2.18, O 2.43, N 2.47, H 2.57, O 2.59, N 2.62, O 2.94", "guest_moves_Å": 2.8, "film's_largest_move_Å": 1.1}], "film's_bonds_changed_at_the_end": {"broken": {"Si–N": 1, "Si–Si": 1, "Si–O": 2}, "made": {"Si–Si": 1, "Si–O": 3}}, "lasting_change_in_the_film_eV": -3.06}}, "cell 3": {"search": "11 paths that a learned potential proposed, 496 pulls (81 of them drawing together atoms of the film that had lost a bond) and 7 bands met 233 sites and 58 converged saddles, in 19,093 force calls, of which the last 7,467 gained little or nothing.", "barrier_eV": {"r²SCAN": 3.29, "r²SCAN+rVV10": 3.3, "PBEsol": 3.41, "HSE06": 3.5, "DD-PBE0": 3.66}, "r²SCAN": {"lowest_site": {"film's_bonds_changed": {"broken": {"Si–C": 1, "Si–O": 1, "N–H": 1}, "made": {"Si–H": 1, "Si–C": 1, "Si–O": 1}}, "neighbours_Å": "O 2.29, H 2.39, O 2.54, O 2.57, O 2.69, N 2.78, N 2.90", "guest's_Bader_charge_e": 2.25, "cell's_moment_μB": 0, "lowest_empty_level": {"over_the_film's_valence_edge_eV": 2.62, "share_on_the_guest": 0.94}, "film's_strain_energy_eV": 7.5, "atoms_within_3.6_Å_of_the_guest_xyz": "O 1.57 0.87 -1.43; H 2.32 -0.49 0.31; O -1.09 1.01 -2.06; O -1.82 1.80 0.22; O 0.06 -1.16 -2.42; N -2.62 -0.93 -0.18; N -0.30 -1.38 2.53; H -2.67 -1.53 0.67; C 2.88 -1.42 0.27; Si -2.09 2.12 -1.42; H 2.41 -2.19 0.87; Si -1.02 -0.16 -3.27; H 1.17 2.84 -1.63"}, "highest_top": {"distance_from_the_lowest_site_Å": 11.2, "film's_bonds_changed_since_then": {"broken": {"Si–C": 1, "Si–O": 1}, "made": {"Si–O": 1}}, "neighbours_Å": "O 2.39, N 2.53, O 2.57, O 2.77, O 2.80", "guest's_Bader_charge_e": 2.14, "cell's_moment_μB": 0.0, "guest's_Hirshfeld_moment_μB": 0.21, "lowest_empty_level": {"over_the_film's_valence_edge_eV": 1.9, "share_on_the_guest": 0.89}, "film's_strain_energy_eV": 6.05, "atoms_within_3.6_Å_of_the_guest_xyz": "O -0.86 1.96 1.07; N -2.32 -0.91 0.47; O 1.77 1.26 -1.36; O 1.78 1.67 1.30; O 2.59 -0.99 -0.42; H -2.81 -0.66 -0.39; H 0.97 -0.85 2.85; Si 0.53 2.82 1.27; Si 2.71 -0.08 -1.80; H 0.98 0.89 3.02; O -1.23 -3.20 -0.37; O -1.92 0.25 2.91; O 1.69 -3.01 0.64; Si -2.21 -2.66 0.82"}, "hops": [{"top_eV": 0.81, "neighbours_at_the_top_Å": "H 2.37, O 2.61, N 2.67, N 2.74, O 2.74, O 2.81, O 2.84, N 2.96, O 3.08, N 3.16", "next_site_eV": 0.12, "neighbours_there_Å": "C 2.40, N 2.50, O 2.64, N 2.94, O 3.09, N 3.14, O 3.14, N 3.15", "guest_moves_Å": 1.0, "film's_largest_move_Å": 1.8, "lesser_sites_passed": 2}, {"top_eV": 2.7, "neighbours_at_the_top_Å": "C 2.24, O 2.39, N 2.44, O 2.62, N 2.64", "next_site_eV": 0.9, "neighbours_there_Å": "C 2.44, O 2.47, N 2.48, H 2.62, O 2.64, O 2.72, O 2.97, N 3.06, O 3.28", "guest_moves_Å": 3.5, "film's_largest_move_Å": 2.0, "lesser_sites_passed": 1}, {"top_eV": 2.48, "neighbours_at_the_top_Å": "N 2.42, O 2.52, O 2.58, H 2.60, O 2.63, H 2.65, N 2.75, O 2.87, O 3.13", "next_site_eV": 0.75, "neighbours_there_Å": "H 2.36, C 2.40, O 2.46, O 2.48, O 2.54, O 2.95, O 3.23", "guest_moves_Å": 3.6, "film's_largest_move_Å": 2.3, "lesser_sites_passed": 1}, {"top_eV": 1.52, "neighbours_at_the_top_Å": "H 2.23, N 2.50, H 2.61, O 2.75, N 2.80, O 2.85, O 2.91", "next_site_eV": 0.4, "neighbours_there_Å": "N 2.48, H 2.54, O 2.58, O 2.64, O 2.75, N 2.88, O 2.93, O 3.06", "guest_moves_Å": 3.3, "film's_largest_move_Å": 2.1}, {"top_eV": 3.15, "neighbours_at_the_top_Å": "H 2.58, O 2.61, O 2.62, Si 2.62, H 2.71, H 2.76", "next_site_eV": 1.36, "neighbours_there_Å": "C 2.38, O 2.40, O 2.74, N 2.81", "guest_moves_Å": 5.3, "film's_largest_move_Å": 1.9, "lesser_sites_passed": 8}, {"top_eV": 3.29, "neighbours_at_the_top_Å": "O 2.39, N 2.53, O 2.57, O 2.77, O 2.80", "next_site_eV": 1.76, "neighbours_there_Å": "O 2.17, H 2.52, O 2.61, N 2.65, H 2.67, O 2.76, O 2.83, O 2.94, O 3.02, O 3.12", "guest_moves_Å": 2.9, "film's_largest_move_Å": 1.8}], "film's_bonds_changed_at_the_end": {"broken": {"Si–O": 1}, "made": {"Si–O": 1}}, "lasting_change_in_the_film_eV": -2.04}}}, "doubts": ["Some of these results are doubtful; see the notes after them."], "notes_on_the_results": {"doubts": ["In the single step over the highest top in cell 2, one of the film's atoms moves 2.6 Å, and the guest only 0.1 Å. That may be what frees the guest, or a lower chain may avoid it."]}, "run_times": ["further relaxations at one charge, in r²SCAN at the searches' cutoff, in our DFT code, 3 runs (123 atoms): 1,394 to 2,056 s each on 8 vCPUs (AMD EPYC).", "a stretch of the search for hops, in r²SCAN at the searches' cutoff, in our DFT code, 6 runs (123 atoms): 1,436 to 7,781 s each on 8 vCPUs (AMD EPYC, Intel Xeon).", "searches for saddles and their ends with a learned potential, and not DFT, 6 runs (123 atoms): 216 to 530 s each on one shared H100.", "saddles from proposed paths, in r²SCAN at the searches' cutoff, in our DFT code, 3 runs (123 atoms): 1,928 to 8,549 s each on 8 vCPUs (AMD EPYC, Intel Xeon).", "a stretch of the search for hops, in r²SCAN at the searches' cutoff, in our DFT code, 14 runs (123 atoms): 1,735 to 7,857 s each on 16 vCPUs (AMD EPYC, AMD EPYC 9755, Intel Xeon).", "single points in r²SCAN, with the search for lower states, in our DFT code, 12 runs (122 to 123 atoms): 106 to 1,399 s each on 8 vCPUs (AMD EPYC, Intel Xeon).", "single points in r²SCAN, then r²SCAN+rVV10, then PBEsol, with the search for lower states, in our DFT code, 8 runs (123 atoms): 120 to 478 s each on 8 vCPUs (AMD EPYC, Intel Xeon).", "single points in HSE06, then DD-PBE0, with the search for lower states, in our DFT code, 3 runs (123 atoms): 415 to 565 s each on 16 vCPUs (AMD EPYC).", "relaxations of the film with the guest taken out, in r²SCAN at the searches' cutoff, in our DFT code, 3 runs (122 atoms): 533 to 1,106 s each on 4 vCPUs (AMD EPYC, Intel Xeon).", "bands that could complete a lower chain, in r²SCAN at the searches' cutoff, in our DFT code (123 atoms): 98 s on one H100.", "single points in HSE06, then DD-PBE0, with the search for lower states, in our DFT code, 5 runs (123 atoms): 31 to 42 s each on one H100."]}